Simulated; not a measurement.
{"formula": "CaMn(CO3)2", "space_group": "R-3", "property": "vacancy", "of": {"defect": "Ca vacancy", "charge": 0}, "method": {"name": "r²SCAN+U (U = 1.7 eV on Mn) supercell, relaxed in a fixed cell", "program": "dft", "known_error": ""}, "notes": ["It is in an antiferromagnetic supercell of 120 atoms that repeats every 11.5 Å.", "In the compound the chemical potential of Ca is at most its element's, and wherever it is lower, the vacancy costs less by as much.", "Only the neutral defect was calculated, though in a crystal with a gap a charged one may cost less.", "The remaining notes are on the crystal's structure and ground state.", "In our tests on oxides of divalent Mn or Ni, the gap in r²SCAN with a U was mostly too narrow, by up to 1.8 eV.", "r²SCAN+U can choose the wrong magnetic order, or give one to a crystal that really has none."], "structure": {"cell": {"a": 4.891, "c": 16.289}, "sites": [["Ca", "3a", 0, 0, 0], ["Mn", "3b", 0, 0, 0.5], ["C", "6c", 0, 0, 0.2454], ["O", "18f", 0.0195, 0.2722, 0.2462]], "relaxed_in": "r²SCAN+U (U = 1.7 eV on Mn)", "starting_structure": "a calculated one from the Open Quantum Materials Database"}, "values": {"formation_energy_with_its_atom_put_in_its_element_eV": 8.74, "element_as": "fcc Ca (space group Fm-3m)", "change_of_net_moment_muB": 0.0}, "ground_state": {"method": "r²SCAN+U", "program": "dft", "energy_above_hull_meV_per_atom": 0, "magnetic_order": "antiferromagnetic"}, "notes_on_the_results": {"notes": ["Relaxing moves the nearest atoms: 6 O by 0.18 Å outwards on average.", "The crystal's gap in r²SCAN+U is 4.46 eV, and the vacancy leaves 2.0 empty states in it, about 0.8 eV above the valence band, and 6.0 empty states in it, about 3.2 eV above the valence band, and 2.0 empty states in it, about 3.7 eV above the valence band, and 2.0 empty states in it, about 4.0 eV above the valence band. Its filled levels lie up to about 0.2 eV above the valence band.", "If Ca's charge in the crystal is +2, as was assumed, its vacancy leaves two holes. A U can hold them on single atoms, so relaxations were started with them on chosen atoms, and with none chosen. In the lowest, they go mainly to 2 Mn at 3.9 Å from the empty site. The moment within those atoms' spheres is 3.4 μB, against 4.3 in the crystal. Of the three starts, one ended in that state. The start on 2 Mn at 3.9 Å ended with them on 2 Mn at 3.9 Å, 0.05 eV higher, and with a net moment of 2.0 μB in the cell against the lowest's 0.0. The start on 1 Mn at 3.9 Å and 1 Mn at 6.3 Å ended with them partly on 1 Mn at 3.9 Å, 0.15 eV higher, and with a net moment of 1.4 μB in the cell against the lowest's 0.0. No start put a lone hole on a single anion. Other placements may be lower.", "A learned potential (PET-OMat) gave DFT its first guess, and found no other low minimum by pushing the atoms around this vacancy. Two further starting structures for DFT had a new bond between two of the vacancy's anions. Those gave no clearly lower form. Also relaxed: the same site from a starting structure with bonded anions, 0.07 eV higher (its largest move is O's 0.37 Å)."]}, "run_times": {"this_property": ["The learned potential PET-OMat, relaxations of a supercell with a vacancy (119 atoms, 1 defect position): 2.5 min on 16 vCPUs (AMD EPYC).", "r²SCAN+U relaxation in a fixed cell, 10 runs (8 k-points, spin-polarised): from 2.4 min (120 atoms, 6 steps) to 9.1 min (119 atoms, 20 steps) on 16 vCPUs (AMD EPYC), summing to 62 min.", "r²SCAN+U single point, 4 runs (spin-polarised): from 7 s (20 atoms, 48 k-points) to 2.5 min (119 atoms, 18 k-points) on 16 vCPUs (AMD EPYC), summing to 5.3 min.", "Together these used 18 vCPU-hours.", "Its runs, timed or not, include those on the perfect crystal, but not any shared ones behind its element's energy."]}}